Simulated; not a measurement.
{"material": "Ni(111) on Y₂SiO₅(001) (X2 oxyorthosilicate structure)", "family": "metal films on oxides and halides", "design": {"metal": "Ni(111)", "substrate": "Y2SiO5(001)"}, "interface": "Ni(111) on Y₂SiO₅(001) (X2 oxyorthosilicate structure)", "metal_structure": "fcc", "model": "A clean film on a clean face, at 0 K. It is strained to a common cell with at least six of its atoms to a layer, and never to a smaller one or a multiple of that, even where the two lattices match, so it usually meets the face at many different sites. The work of adhesion is the work to part them, or twice the metal's surface energy if that is less. The contact angle follows from it by the Young–Dupré equation.", "method": "r²SCAN+rVV10 with PAW at 450 eV, in the DFT code. The learned potential PET-MAD searched for the face's reconstruction and the film's placing, and DFT relaxed the lowest that it found, with the ceramic's lower half held and the film's outer layers rigid. There is no dipole correction. Each material's crystal and surface energy, and an insulator's band edges, were calculated once beforehand, and aren't among this design's timed runs.", "check_against_measurements": {"summary": "The work of adhesion was compared with published wetting, mostly read at second hand (Harding 1970, Ogino 1973, Li 1992, Gladkikh 2015, and others). Nearly all is of liquid drops, whose works were divided by 0.78, the median ratio of the liquids' measured tensions to the calculated surface energies. On 46 pairs, changes were 0.73 J/m² off, against 0.84 for predicting none, but changes of substrate alone were no better than predicting none, and Fe, Co and Ni on silica came out about 1 J/m² too low. So the least change is supported only for a change of metal. A single contact angle, fitted to all pairs, does better, at 0.60. Pairs that reacted in the laboratory were left out, though some are allowed here, such as Ti on MgO. The angle was not scored, and the height and the barrier are unchecked. Three pairs that were found later, on Y₂O₃ and BaTiO₃, were missed by 0.4 to 0.6 J/m², and leave those figures nearly as they are. Only 16 of the listed crystals were compared, so the rest are unchecked, as are films of Sb, Bi and compounds.", "properties": {"work of adhesion": {"bar": "missed, with an error in a change of 0.73 J/m² where at most 0.45 was allowed, and 73% of signs right where 80% were needed", "least_change_taken_as_resolved": "0.8 J/m²"}}, "failed": {"a work of adhesion's change between two substrates": "an error in a change of 0.68 J/m², against a bar of 0.45 and 0.60 for predicting no change"}}, "known_limit": "The work to part is the strained film's, while the metal's surface energy is the unstrained one. The contact angle, the cap on the work of adhesion and any interface energy therefore mix the two, and may be biased where the strain changes the film's area by over 5%, as it does in this cell. The size of that bias wasn't calculated.", "warnings": ["The pair was screened for reactions by a potential with no spin, which can miss this metal's."], "work_of_adhesion_J_per_m2": 1.16, "work_to_part_J_per_m2": 1.16, "work_to_part_before_sides_relax_J_per_m2": 1.52, "work_to_part_by_PET_MAD_J_per_m2": 0.9, "given_back_as_sides_relax_J_per_m2": {"film": 0.19, "ceramic": 0.17}, "contact_angle_degrees": 122, "metal_surface_energy_J_per_m2": 2.47, "ceramic_surface_energy_mean_of_both_faces_J_per_m2": 1.57, "first_layer_above_highest_ceramic_atom_angstrom": 2.0, "first_layer_to_nearest_ceramic_atom": {"Ni–Y": {"least_angstrom": 2.49, "mean_angstrom": 3.26, "film_atoms": 17, "film_atoms_near_the_least": 3, "near_means_within_angstrom": 0.35}, "Ni–O": {"least_angstrom": 1.97, "mean_angstrom": 2.8, "film_atoms": 17, "film_atoms_near_the_least": 4, "near_means_within_angstrom": 0.35}, "Ni–Si": {"least_angstrom": 3.26, "mean_angstrom": 4.09, "film_atoms": 17, "film_atoms_near_the_least": 5, "near_means_within_angstrom": 0.35}}, "in_the_top_angstrom_of_a_cell_of_the_bare_face": "4 O and 1 Y", "area_angstrom2": 96.4, "film_principal_strains": [0.0654, 0.0229], "angle_as_laid_between_film_shortest_in_plane_bond_and_face_shortest_repeat_degrees": 19.7, "k_mesh": [4, 2, 1], "electron_barrier_with_HSE06_edges_eV": 3.48, "ceramic_HSE06_gap_on_its_mesh_eV": 6.59, "barrier_range_over_the_middle_atoms_eV": 0.74, "barrier_definition": "The bulk's HSE06 conduction edge, lined up on the electrostatic potential at the slab's middle atoms, less the slab's r²SCAN+rVV10 Fermi level. The range is the span of those atoms' line-ups. That span is between single sites of a thin, relaxed slab, and isn't the mean's error. In 173 test designs the innermost atoms alone moved the mean by at most about 0.25 eV.", "bulk_HSE06_and_r2SCAN_edges_seconds_on_16_CPUs": 223, "crystals": ["Y₂SiO₅ is indexed in C2/c, with a = 14.403 Å, b = 6.693 Å, c = 10.373 Å, β = 122.2°, as DFT relaxed it. It started from the Crystallography Open Database's entry 1542007, which PET-MAD relaxed first."], "structure_relaxed_by_PET_MAD": {"cell_angstrom": [[-2.82, 6.069, 0.0], [-13.061, -6.069, 0.0], [0.0, 0.0, 26.482]], "elements": ["Y", "Y", "O", "O", "O", "O", "O", "O", "Y", "Y", "O", "O", "O", "O", "Si", "Si", "Si", "Si", "O", "O", "O", "O", "Y", "Y", "O", "O", "O", "O", "O", "O", "Y", "Y", "Y", "Y", "O", "O", "O", "O", "O", "O", "Y", "Y", "O", "O", "O", "O", "Si", "Si", "Si", "Si", "O", "O", "O", "O", "Y", "Y", "O", "O", "O", "O", "O", "O", "Y", "Y", "Ni", "Ni", "Ni", "Ni", "Ni", "Ni", "Ni", "Ni", "Ni", "Ni", "Ni", "Ni", "Ni", "Ni", "Ni", "Ni", "Ni", "Ni", "Ni", "Ni", "Ni", "Ni", "Ni", "Ni", "Ni", "Ni", "Ni", "Ni", "Ni", "Ni", "Ni", "Ni", "Ni", "Ni", "Ni", "Ni", "Ni", "Ni", "Ni", "Ni", "Ni", "Ni", "Ni", "Ni", "Ni", "Ni", "Ni", "Ni", "Ni", "Ni", "Ni", "Ni", "Ni", "Ni", "Ni", "Ni", "Ni", "Ni", "Ni", "Ni", "Ni", "Ni", "Ni", "Ni", "Ni", "Ni", "Ni", "Ni"], "positions_angstrom": [[-6.701, -1.059, 5.669], [-14.642, -1.059, 5.669], [-1.006, -0.247, 5.5], [-8.947, -0.247, 5.5], [-8.597, 3.099, 5.752], [-13.717, -2.97, 5.752], [-5.97, 0.931, 6.25], [-11.09, -5.138, 6.25], [-2.025, 1.644, 6.514], [-9.966, 1.644, 6.514], [-5.805, 4.149, 6.462], [-10.925, -1.92, 6.462], [-3.113, 3.674, 6.711], [-8.233, -2.395, 6.711], [-4.363, 4.751, 6.63], [-9.483, -1.318, 6.63], [-5.326, 0.547, 7.696], [-13.267, 0.547, 7.696], [-5.717, -1.07, 7.769], [-13.658, -1.07, 7.769], [-3.75, 0.838, 7.824], [-11.691, 0.838, 7.824], [-7.203, 3.062, 7.683], [-12.323, -3.008, 7.683], [-1.32, -0.473, 8.027], [-9.261, -0.473, 8.027], [-1.316, 2.332, 8.432], [-9.256, 2.332, 8.432], [-6.22, 1.272, 8.832], [-11.341, -4.798, 8.832], [-2.437, 4.365, 9.018], [-7.558, -1.705, 9.018], [-2.321, 0.814, 9.643], [-10.267, 0.824, 9.636], [-6.538, 3.84, 9.661], [-11.653, -2.226, 9.669], [-3.438, 2.806, 10.361], [-8.565, -3.251, 10.343], [-3.348, 5.714, 10.579], [-8.511, -0.369, 10.595], [-5.512, 2.131, 10.979], [-10.639, -3.927, 10.964], [-6.123, -1.815, 10.861], [-14.059, -1.808, 10.841], [-4.214, 0.111, 10.888], [-12.162, 0.126, 10.847], [-4.543, -1.516, 10.855], [-12.484, -1.499, 10.849], [-0.324, 0.37, 12.019], [-8.314, 0.376, 12.027], [-1.659, 1.326, 11.991], [-9.607, 1.393, 11.991], [-6.891, 0.998, 12.293], [-12.014, -4.988, 12.32], [-2.494, 3.366, 12.307], [-7.697, -2.661, 12.302], [-6.542, 4.014, 12.166], [-11.7, -2.007, 12.192], [-4.1, 2.055, 13.106], [-9.357, -4.01, 13.0], [-3.552, 5.258, 13.119], [-8.859, -0.796, 13.095], [-3.205, -0.034, 12.987], [-11.179, 0.026, 12.959], [-4.377, -0.026, 15.352], [-5.42, 4.26, 15.249], [-3.696, 2.404, 14.948], [-6.724, -0.716, 15.172], [-7.841, 3.587, 15.133], [-6.107, 1.766, 15.12], [-9.148, -1.291, 15.001], [-7.429, -3.196, 15.207], [-8.53, 1.137, 15.2], [-11.75, -2.156, 15.108], [-9.813, -3.903, 14.845], [-11.024, 0.354, 15.449], [-14.215, -2.824, 15.155], [-12.37, -4.592, 15.06], [-13.488, -0.366, 15.156], [-14.846, -5.25, 15.272], [-16.026, -1.007, 14.986], [-4.607, 1.527, 17.076], [-2.818, -0.325, 17.108], [-3.869, 3.966, 17.009], [-7.052, 0.746, 17.07], [-5.355, -1.1, 17.12], [-6.4, 3.223, 17.082], [-9.5, 0.017, 17.113], [-7.803, -1.742, 17.061], [-8.845, 2.525, 17.087], [-12.097, -0.765, 17.114], [-10.228, -2.432, 16.931], [-11.348, 1.891, 17.104], [-14.541, -1.389, 17.029], [-12.74, -3.208, 17.045], [-10.907, -4.901, 16.982], [-15.246, -3.86, 17.063], [-13.376, -5.669, 17.054], [-4.925, 2.906, 18.98], [-3.162, 1.121, 18.98], [-1.398, -0.664, 18.98], [-7.396, 2.192, 18.98], [-5.632, 0.407, 18.98], [-3.869, -1.379, 18.98], [-9.867, 1.478, 18.98], [-8.103, -0.308, 18.98], [-6.34, -2.093, 18.98], [-12.338, 0.764, 18.98], [-10.574, -1.022, 18.98], [-8.81, -2.807, 18.98], [-14.809, 0.05, 18.98], [-13.045, -1.736, 18.98], [-11.281, -3.521, 18.98], [-15.516, -2.45, 18.98], [-13.752, -4.235, 18.98], [-4.221, 0.05, 20.982], [-5.278, 4.334, 20.982], [-3.514, 2.549, 20.982], [-6.692, -0.664, 20.982], [-7.748, 3.62, 20.982], [-5.985, 1.835, 20.982], [-9.163, -1.378, 20.982], [-7.399, -3.164, 20.982], [-8.456, 1.121, 20.982], [-11.634, -2.093, 20.982], [-9.87, -3.878, 20.982], [-10.926, 0.407, 20.982], [-14.104, -2.807, 20.982], [-12.341, -4.592, 20.982], [-13.397, -0.308, 20.982], [-14.811, -5.306, 20.982], [-15.868, -1.022, 20.982]]}, "structure_relaxed_by_DFT": {"cell_angstrom": [[-2.82, 6.069, 0.0], [-13.061, -6.069, 0.0], [0.0, 0.0, 26.482]], "elements": ["Y", "Y", "O", "O", "O", "O", "O", "O", "Y", "Y", "O", "O", "O", "O", "Si", "Si", "Si", "Si", "O", "O", "O", "O", "Y", "Y", "O", "O", "O", "O", "O", "O", "Y", "Y", "Y", "Y", "O", "O", "O", "O", "O", "O", "Y", "Y", "O", "O", "O", "O", "Si", "Si", "Si", "Si", "O", "O", "O", "O", "Y", "Y", "O", "O", "O", "O", "O", "O", "Y", "Y", "Ni", "Ni", "Ni", "Ni", "Ni", "Ni", "Ni", "Ni", "Ni", "Ni", "Ni", "Ni", "Ni", "Ni", "Ni", "Ni", "Ni", "Ni", "Ni", "Ni", "Ni", "Ni", "Ni", "Ni", "Ni", "Ni", "Ni", "Ni", "Ni", "Ni", "Ni", "Ni", "Ni", "Ni", "Ni", "Ni", "Ni", "Ni", "Ni", "Ni", "Ni", "Ni", "Ni", "Ni", "Ni", "Ni", "Ni", "Ni", "Ni", "Ni", "Ni", "Ni", "Ni", "Ni", "Ni", "Ni", "Ni", "Ni", "Ni", "Ni", "Ni", "Ni", "Ni", "Ni", "Ni", "Ni", "Ni", "Ni"], "positions_angstrom": [[-6.701, -1.059, 5.669], [-14.642, -1.059, 5.669], [-1.006, -0.247, 5.5], [-8.947, -0.247, 5.5], [-8.597, 3.099, 5.752], [-13.717, -2.97, 5.752], [-5.97, 0.931, 6.25], [-11.09, -5.138, 6.25], [-2.025, 1.644, 6.514], [-9.966, 1.644, 6.514], [-5.805, 4.149, 6.462], [-10.925, -1.92, 6.462], [-3.113, 3.674, 6.711], [-8.233, -2.395, 6.711], [-4.363, 4.751, 6.63], [-9.483, -1.318, 6.63], [-5.326, 0.547, 7.696], [-13.267, 0.547, 7.696], [-5.717, -1.07, 7.769], [-13.658, -1.07, 7.769], [-3.75, 0.838, 7.824], [-11.691, 0.838, 7.824], [-7.203, 3.062, 7.683], [-12.323, -3.008, 7.683], [-1.32, -0.473, 8.027], [-9.261, -0.473, 8.027], [-1.316, 2.332, 8.432], [-9.256, 2.332, 8.432], [-6.22, 1.272, 8.832], [-11.341, -4.798, 8.832], [-2.437, 4.365, 9.018], [-7.558, -1.705, 9.018], [-2.327, 0.817, 9.632], [-10.281, 0.821, 9.622], [-6.547, 3.844, 9.662], [-11.668, -2.252, 9.693], [-3.453, 2.827, 10.324], [-8.601, -3.256, 10.307], [-3.3, 5.762, 10.579], [-8.52, -0.384, 10.584], [-5.516, 2.155, 10.977], [-10.663, -3.952, 10.98], [-6.14, -1.817, 10.843], [-14.065, -1.82, 10.849], [-4.244, 0.123, 10.851], [-12.186, 0.117, 10.839], [-4.563, -1.506, 10.844], [-12.49, -1.509, 10.867], [-0.368, 0.39, 12.041], [-8.322, 0.389, 12.0], [-1.705, 1.343, 11.959], [-9.607, 1.414, 11.94], [-6.896, 1.003, 12.279], [-12.083, -4.947, 12.449], [-2.542, 3.396, 12.268], [-7.748, -2.645, 12.245], [-6.58, 4.048, 12.175], [-11.704, -1.991, 12.224], [-4.152, 2.098, 13.021], [-9.368, -3.999, 12.93], [-3.629, 5.264, 13.105], [-8.856, -0.766, 13.083], [-3.279, 0.027, 12.95], [-11.169, 0.061, 12.929], [-4.338, -0.057, 15.32], [-5.396, 4.246, 15.199], [-3.659, 2.411, 14.946], [-6.699, -0.725, 15.146], [-7.813, 3.575, 15.095], [-6.074, 1.76, 15.074], [-9.148, -1.323, 15.023], [-7.404, -3.202, 15.192], [-8.519, 1.124, 15.167], [-11.73, -2.165, 15.039], [-9.807, -3.9, 14.849], [-11.018, 0.351, 15.398], [-14.193, -2.85, 15.126], [-12.347, -4.62, 14.927], [-13.465, -0.402, 15.132], [-14.843, -5.28, 15.227], [-15.978, -1.05, 14.999], [-4.591, 1.49, 17.069], [-2.798, -0.336, 17.098], [-3.874, 3.944, 17.019], [-7.055, 0.734, 17.057], [-5.35, -1.104, 17.107], [-6.37, 3.211, 17.064], [-9.503, 0.008, 17.104], [-7.797, -1.766, 17.062], [-8.826, 2.513, 17.073], [-12.083, -0.765, 17.092], [-10.24, -2.47, 16.949], [-11.326, 1.877, 17.093], [-14.523, -1.418, 17.031], [-12.718, -3.223, 17.013], [-10.921, -4.936, 16.963], [-15.218, -3.886, 17.047], [-13.37, -5.678, 17.034], [-4.92, 2.888, 18.998], [-3.156, 1.103, 18.998], [-1.392, -0.682, 18.998], [-7.39, 2.174, 18.998], [-5.627, 0.389, 18.998], [-3.863, -1.396, 18.998], [-9.861, 1.46, 18.998], [-8.098, -0.325, 18.998], [-6.334, -2.11, 18.998], [-12.332, 0.746, 18.998], [-10.568, -1.039, 18.998], [-8.805, -2.824, 18.998], [-14.803, 0.032, 18.998], [-13.039, -1.753, 18.998], [-11.276, -3.538, 18.998], [-15.51, -2.467, 18.998], [-13.746, -4.252, 18.998], [-4.215, 0.032, 20.999], [-5.272, 4.316, 20.999], [-3.508, 2.531, 20.999], [-6.686, -0.682, 20.999], [-7.743, 3.602, 20.999], [-5.979, 1.817, 20.999], [-9.157, -1.396, 20.999], [-7.393, -3.181, 20.999], [-8.45, 1.103, 20.999], [-11.628, -2.11, 20.999], [-9.864, -3.895, 20.999], [-10.921, 0.389, 20.999], [-14.099, -2.824, 20.999], [-12.335, -4.609, 20.999], [-13.392, -0.325, 20.999], [-14.806, -5.323, 20.999], [-15.862, -1.039, 20.999]]}, "run_times": ["search of a film's placings with PET-MAD (132 atoms): 127 s on 16 vCPUs (AMD EPYC).", "r²SCAN+rVV10 relaxation of a slab (132 atoms): 554 s on 60 vCPUs (Intel Xeon).", "r²SCAN+rVV10 relaxation of a slab, 4 runs (64 to 68 atoms): 177 to 830 s each on 16 vCPUs (AMD EPYC).", "r²SCAN+rVV10 levels of a slab (132 atoms): 194 s on 60 vCPUs (Intel Xeon)."]}